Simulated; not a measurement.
{"series": "A molecule breaks one of a surface atom's bonds (the etchant: HX; the proton's relay: none; the surface: Si(100)-(2×1), with one X on each dimer atom; the site: 1; the bond: to *Ge (a back bond); the atom's end groups: X₃; the atom's bonds to the solid: 1; the earlier steps: 2 × X₂; the atom's replaced neighbours: 3 Ge)", "what_changes": "the halogen X", "about": "These values are gathered from the members' own records, and the series may have further members that aren't given here. A pair of members is compared in the methods that have both. The methods disagree on it if two put it in opposite orders, each by more than any stated margin, and it's otherwise too close to tell if one is within that margin. Signs are counted likewise. A percentage is null where the mean size is within the margin. Agreement between methods doesn't show that they're right.", "quantities": [{"quantity": "the adsorption energy, in eV", "methods_and_checks": ["Plane-wave PAW DFT on slabs in the DFT code, with no zero-point terms. A learned potential proposed the structures, r²SCAN+rVV10 converged them, and any other method is a single point on those. Where 17 saddles from the same search were set against experiments, mostly for small molecules on silicon and metals, r²SCAN+rVV10's energy from the gas was off by 0.38 eV on average (70% of their mean size), and too low in 16. Against seven measured activation energies of eliminations from silanes, halodisilanes and germanes in the gas, r²SCAN+rVV10 with zero-point terms was off by 0.18 eV on average (8%), and missed our mark on the changes between like reactions (0.28 eV off, or about 100% of their mean size). On those molecules ωB97M-V (7%) and CCSD(T) (5%) met our marks. The highest step of one atom's removal didn't predict the measured activation energies of eight whole etches of Si and SiO₂, and missed our mark. Three of those, all by halogens or their atoms, had a stage for which no path to a stable product was found, and the other five were off by 0.8 eV on average (about 80%). RPBE has no dispersion term, so can put a state that dispersion binds, as it does a large adsorbed molecule, far too high. The methods' agreement is therefore also counted without it."], "members": [{"member": "F", "note": "Its own record lists a doubt. Earlier steps left its group in a pit, and the value includes the relief of any strain there.", "r²SCAN+rVV10": -0.48, "HSE06-D3(BJ)": -0.34, "rev-vdW-DF2": -0.37, "RPBE": 0.05, "ωB97M-V": -0.45}, {"member": "Cl", "note": "Its own record lists a doubt. Earlier steps left its group in a pit, and the value includes the relief of any strain there. Its layer is crowded, and the value includes that strain or its relief. In its product one of the surface's halogens bridges two atoms.", "r²SCAN+rVV10": -0.21, "HSE06-D3(BJ)": -0.23, "rev-vdW-DF2": -0.2, "RPBE": 0.04}], "agreement": {"margin": 0.03, "all methods but RPBE": {"on_each_member's_sign": {"agree": 2, "disagree": 0}, "on_each_pair's_order": {"agree": 1, "disagree": 0}}, "all methods": {"on_each_member's_sign": {"agree": 0, "disagree": 2}, "on_each_pair's_order": {"agree": 0, "disagree": 0, "too_close_to_tell": 1}}, "HSE06-D3(BJ) against r²SCAN+rVV10": {"on_each_member's_sign": {"agree": 2, "disagree": 0}, "on_each_pair's_order": {"agree": 1, "disagree": 0}, "mean_difference": 0.06, "mean_absolute_difference_as_percent_of_the_mean_size": 23.2, "mean_absolute_difference_in_changes_between_members_as_percent_of_their_mean_size": 59.3}, "rev-vdW-DF2 against r²SCAN+rVV10": {"on_each_member's_sign": {"agree": 2, "disagree": 0}, "on_each_pair's_order": {"agree": 1, "disagree": 0}, "mean_difference": 0.06, "mean_absolute_difference_as_percent_of_the_mean_size": 17.4, "mean_absolute_difference_in_changes_between_members_as_percent_of_their_mean_size": 37.0}, "RPBE against r²SCAN+rVV10": {"on_each_member's_sign": {"agree": 0, "disagree": 2}, "on_each_pair's_order": {"agree": 0, "disagree": 0, "too_close_to_tell": 1}, "mean_difference": 0.39, "mean_absolute_difference_as_percent_of_the_mean_size": 113.0, "mean_absolute_difference_in_changes_between_members_as_percent_of_their_mean_size": 103.7}}}, {"quantity": "the reaction energy, in eV", "methods_and_checks": ["Plane-wave PAW DFT on slabs in the DFT code, with no zero-point terms. A learned potential proposed the structures, r²SCAN+rVV10 converged them, and any other method is a single point on those. Where 17 saddles from the same search were set against experiments, mostly for small molecules on silicon and metals, r²SCAN+rVV10's energy from the gas was off by 0.38 eV on average (70% of their mean size), and too low in 16. Against seven measured activation energies of eliminations from silanes, halodisilanes and germanes in the gas, r²SCAN+rVV10 with zero-point terms was off by 0.18 eV on average (8%), and missed our mark on the changes between like reactions (0.28 eV off, or about 100% of their mean size). On those molecules ωB97M-V (7%) and CCSD(T) (5%) met our marks. The highest step of one atom's removal didn't predict the measured activation energies of eight whole etches of Si and SiO₂, and missed our mark. Three of those, all by halogens or their atoms, had a stage for which no path to a stable product was found, and the other five were off by 0.8 eV on average (about 80%). RPBE has no dispersion term, so can put a state that dispersion binds, as it does a large adsorbed molecule, far too high. The methods' agreement is therefore also counted without it."], "members": [{"member": "F", "note": "Its own record lists a doubt. Earlier steps left its group in a pit, and the value includes the relief of any strain there.", "r²SCAN+rVV10": -1.19, "HSE06-D3(BJ)": -1.14, "rev-vdW-DF2": -1.16, "RPBE": -1.84, "ωB97M-V": -1.12}, {"member": "Cl", "note": "Its own record lists a doubt. Earlier steps left its group in a pit, and the value includes the relief of any strain there. Its layer is crowded, and the value includes that strain or its relief. It's to the lowest product found.", "r²SCAN+rVV10": -2.63, "HSE06-D3(BJ)": -2.34, "rev-vdW-DF2": -2.34, "RPBE": -3.92}], "agreement": {"margin": 0.03, "all methods but RPBE": {"on_each_member's_sign": {"agree": 2, "disagree": 0}, "on_each_pair's_order": {"agree": 1, "disagree": 0}}, "all methods": {"on_each_member's_sign": {"agree": 2, "disagree": 0}, "on_each_pair's_order": {"agree": 1, "disagree": 0}}, "HSE06-D3(BJ) against r²SCAN+rVV10": {"on_each_member's_sign": {"agree": 2, "disagree": 0}, "on_each_pair's_order": {"agree": 1, "disagree": 0}, "mean_difference": 0.17, "mean_absolute_difference_as_percent_of_the_mean_size": 8.9, "mean_absolute_difference_in_changes_between_members_as_percent_of_their_mean_size": 16.7}, "rev-vdW-DF2 against r²SCAN+rVV10": {"on_each_member's_sign": {"agree": 2, "disagree": 0}, "on_each_pair's_order": {"agree": 1, "disagree": 0}, "mean_difference": 0.16, "mean_absolute_difference_as_percent_of_the_mean_size": 8.4, "mean_absolute_difference_in_changes_between_members_as_percent_of_their_mean_size": 18.1}, "RPBE against r²SCAN+rVV10": {"on_each_member's_sign": {"agree": 2, "disagree": 0}, "on_each_pair's_order": {"agree": 1, "disagree": 0}, "mean_difference": -0.97, "mean_absolute_difference_as_percent_of_the_mean_size": 50.8, "mean_absolute_difference_in_changes_between_members_as_percent_of_their_mean_size": 44.4}}}]}